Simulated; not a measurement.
{"formula": "Ba2Au3As", "space_group": "Fmmm", "property": "orbital make-up of the electronic states", "method": {"name": "r²SCAN, with Löwdin's projections of the states", "program": "our DFT code", "known_error": "In our tests on 61 crystals, our DFT code and VASP agreed within 0.05 eV on a centre and 1 point on a share nine times in ten, but another choice of orbitals often changes a share by 10 to 60% of itself, and typically moves a centre by 0.1 eV, or by 0.3 for an early metal's d and 0.7 for a metal's p."}, "notes": ["Our DFT code projects the states on free atoms' orbitals, made orthogonal by Löwdin's method, and our own script averages over energy, so counts and shares are approximate.", "A shell's centre is the mean energy of the middle 80% of its filled states, over all its element's atoms, and its marks are the means around their 10% and 90% points. Its count includes its share of the bonds, so a formally empty shell has one too.", "Energies are from the Fermi level, and states are counted down to −12 eV, or −17 for Ba 5p, As 4s and As 4p. A shell may have gaps between its marks, so its centre is a mean and needn't be a level. Weight in a distant band can pull a mark far out, and the centre too.", "Densities of states are of both spins, and are converged to about 5%, except beside narrow peaks and in dips. Those at the Fermi level are averaged over about 0.1 eV, so beside a steep edge they take in its tail.", "The rest of the states lies in shells that aren't named, such as most elements' outer s, or in no orbital, as between the atoms. Most metals' empty p shells aren't projected on, so their neighbours' counts and shares take in part of that weight.", "The empty d shell of Ba is projected on for the shares, and not for the counts.", "The d shell of Ba is wide enough to take in part of the neighbours' states, so its weight at the Fermi level can be too high.", "These states are calculated without spin–orbit coupling, which would split Au 5d and Ba 5p."], "structure": {"cell": {"a": 8.751, "b": 9.392, "c": 16.412}, "sites": [["Ba", "8f", 0.25, 0.25, 0.25], ["Ba", "8g", 0.2398, 0, 0], ["Au", "8i", 0, 0, 0.1701], ["Au", "16m", 0, 0.2412, 0.4151], ["As", "8i", 0, 0, 0.3339]], "relaxed_in": "r²SCAN", "starting_structure": "a calculated one from the Alexandria database"}, "values": {"filled_shells": {"Ba 5p": {"electrons_per_atom": 6.0, "centre_eV": -13.88, "lower_mark_eV": -14.1, "upper_mark_eV": -13.5}, "Au 5d": {"electrons_per_atom": 9.8, "centre_eV": -4.52, "lower_mark_eV": -5.6, "upper_mark_eV": -3.3}, "As 4s": {"electrons_per_atom": 1.8, "centre_eV": -10.68, "lower_mark_eV": -11.7, "upper_mark_eV": -5.0}, "As 4p": {"electrons_per_atom": 4.4, "centre_eV": -2.64, "lower_mark_eV": -5.6, "upper_mark_eV": -0.9}}, "states_at_the_fermi_level_per_eV_per_atom": 0.31, "mean_states_per_eV_per_atom_in_ranges_from_the_fermi_level": {"−1.5 to 0 eV": 0.42, "−0.3 to 0 eV": 0.15, "0 to 0.3 eV": 0.42, "0 to 1.5 eV": 0.5}, "shares_at_the_fermi_level_percent": {"Ba 5d": 41, "As 4p": 22, "Au 5d": 12, "As 4s": 1, "the rest": 25}, "states_at_the_fermi_level_per_eV_per_atom_of_its_element": {"Ba 5d": 0.38, "Au 5d": 0.072, "As 4s": 0.016, "As 4p": 0.41}}, "ground_state": {"method": "r²SCAN", "program": "our DFT code", "energy_above_hull_meV_per_atom": 38, "magnetic_order": "none"}, "notes_on_the_results": {"notes": ["Within 1.5 eV of the Fermi level the density of states, per eV and atom and averaged over about 0.1 eV, is highest (1.05) at −1.30 eV. It stays above half of that from −1.63 to −1.07 eV, which reaches beyond those 1.5 eV. Within 1.5 eV of the Fermi level it is lowest (0.088) at −0.25 eV."]}, "run_times": {"this_property": ["Our DFT code, r²SCAN single point with density of states, 2 runs (12 atoms, 6×6×6 k-mesh, 11×11×11 k-mesh for the density of states): 44 to 57 s each on 16 vCPUs (AMD EPYC).", "Of these, the runs added for the analysis of the shells (methods run: r²SCAN) used 15 vCPU-minutes.", "Of these, the runs added for the analysis of the Fermi level (methods run: r²SCAN) used 12 vCPU-minutes.", "A calculation may also rest on runs that weren't added for it."]}}